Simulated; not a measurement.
{"material": "amorphous SiO₂/largely crystalline HfO₂ with an oxide layer of 50% Eu and 50% La", "family": "dipole layers between amorphous silica and largely crystalline hafnia", "design": {"dopant": "La", "codopant": "Eu", "share": 50}, "added_cations_1e14_per_cm2": {"Eu": 3.63, "La": 3.63}, "method": "Learned potentials made this structure. NEP89 quenched the two films, and PET-MAD relaxed them, and then, with every mass set to 25 u, melted the middle of the stack at 5000 K, held it at 3200 K for 4.5 ps, cooled it to 1400 K in 9 ps and then to 100 K, and relaxed it. r²SCAN in VASP at 420 eV (PAW, Γ point, dipole correction) then relaxed it for up to 12 steps, towards 0.12 eV/Å. Atoms tagged 0 stayed where the potentials put them, and those tagged 2 moved as one body. A threshold shift is the vacuum step of a blank, which is the same stack with a layer of HfO₂, less this stack's. The learned potential is poor for open 4f shells, so it melted Y in place of Eu, and only the DFT relaxation tells the two apart. There Eu is trivalent, with its 4f electrons held in the core, so their levels are left out of the gap. Our DFT code has no PAW file of Eu, Gd or Yb with 4f in the core, so VASP calculated these cells. The undoped ones are our DFT code's.", "check_against_measurements": "This method missed its check: for six elements, differences between mean shifts were 0.32 V off, where 0.25 was allowed and predicting no change gives 0.44. That supports a large change's direction, and not its size. The other quantities are unchecked. No measured shift was compared for Eu.", "limits": "There is no silicon channel, gate metal or fixed charge, and the layer was put at the interface by hand. The potentials have no explicit long-range electrostatics. PET-MAD's energies favour large dipoles more than r²SCAN's do, so it probably exaggerates differences between layers. The slab's free faces can set its gap. The melt's height is fixed by an assumed volume for each oxide, which the added thickness mostly repeats.", "note": "This is one small glass. Its step scatters from glass to glass by 0.6 to 1.2 V, depending on the layer, so only the mean of many is a prediction. A state's shares are of its weight inside VASP's PAW spheres, and another division would give other shares.", "zero_of_the_shifts": "The blank only adds HfO₂ to HfO₂, which should shift nothing, yet its vacuum step lies 0.26 ± 0.05 V from that of the stack with no layer, for an unknown cause. So the zero of these shifts is unsure by about that much, and those from the blank were mostly more negative than the measured ones.", "threshold_shift_of_all_cells_V": {"mean": -0.536, "standard_error": 0.068, "cells": 127, "mean_from_the_stack_with_no_layer": -0.275}, "r2SCAN": {"vacuum_step_hafnia_less_silica_eV": -0.156, "slab_gap_eV": 3.922, "highest_filled_state_shares": {"O": 0.9, "Si": 0.0, "Hf": 0.08, "La": 0.0, "Eu": 0.02}, "lowest_empty_state_shares": {"O": 0.44, "Si": 0.23, "Hf": 0.01, "La": 0.29, "Eu": 0.03}, "threshold_shift_V": -1.267, "largest_force_left_eV_per_angstrom": 0.108, "dopants": {"Eu": {"effective_coordination_number": 5.46, "oxygen_bond_angstrom": 2.281, "share_of_its_oxygens_on_Si": 0.2, "share_of_its_oxygens_on_Hf": 0.8}, "La": {"effective_coordination_number": 4.52, "oxygen_bond_angstrom": 2.347, "share_of_its_oxygens_on_Si": 0.36, "share_of_its_oxygens_on_Hf": 0.64}}, "Si_O_Si_bridges": 45, "oxygens_on_one_Si": 6, "O_O_bonds": 0}, "structure_from_the_learned_potentials": {"cell_angstrom": [10.5, 10.5, 30.0], "elements": "O O Si O O O O O O Si Si O Si Si Si O O O Si O O O Si O O O Si Si O O Si O O O Si O Si O O Si O O O O O Si O Si O Si Si O O Si Si Si O O O O O Si O O O O Si Si O O O O Hf Hf O Hf O O Hf O Hf O O Hf Hf O Hf O Hf O O O O O O Hf O O O O O Hf O Hf O O Hf Hf O O Hf O O O O O O O O O Hf O O O O Hf O O Hf Hf Hf O O Hf O Hf Hf O O O O O Hf O O O O O O La O La O O O Eu Eu O O O Eu La La Eu", "tags": "10000100011111010100010000011110100100011101110110011100100100010010101011121212111122212122221111112211112121212221212212112212111122222222112211111111111111111111", "positions_angstrom": [[5.228, 4.455, 10.428], [2.27, 1.735, 8.678], [4.449, 5.534, 6.481], [8.019, 7.15, 5.488], [8.524, 3.012, 6.713], [9.988, 5.4, 10.747], [5.318, 6.712, 5.74], [0.569, 9.319, 8.928], [6.514, 10.289, 7.978], [2.949, 0.803, 9.81], [2.433, 7.522, 12.246], [5.826, 8.657, 10.066], [0.583, 9.679, 13.478], [2.228, 1.264, 12.693], [6.81, 8.898, 8.796], [10.07, 0.21, 12.69], [5.598, 1.404, 6.115], [8.339, 9.02, 9.437], [6.651, 0.181, 6.38], [6.735, 7.722, 7.686], [9.37, 0.597, 8.132], [1.98, 0.013, 13.716], [8.494, 4.187, 7.825], [1.124, 5.967, 8.604], [9.398, 8.479, 7.179], [2.342, 7.92, 7.457], [1.857, 1.486, 7.09], [10.138, 3.725, 10.38], [4.376, 1.336, 10.331], [2.824, 6.601, 13.528], [9.971, 1.881, 12.881], [7.057, 4.287, 8.526], [4.353, 4.519, 12.818], [2.818, 5.676, 6.387], [5.484, 4.293, 8.87], [6.185, 2.217, 15.904], [4.62, 2.615, 6.613], [8.17, 0.663, 5.943], [8.886, 5.684, 7.409], [5.312, 8.801, 11.632], [1.06, 8.372, 12.597], [6.192, 7.898, 12.612], [1.88, 10.378, 6.859], [3.705, 8.42, 11.778], [1.073, 2.33, 13.125], [1.083, 5.571, 10.16], [4.791, 5.529, 8.076], [3.686, 5.309, 14.071], [5.522, 10.356, 12.11], [1.972, 9.331, 8.092], [1.638, 6.504, 7.137], [9.61, 2.64, 11.439], [0.105, 9.312, 14.956], [5.69, 4.146, 11.961], [9.27, 1.555, 6.809], [6.573, 7.714, 6.066], [1.999, 6.548, 11.02], [0.367, 1.914, 6.532], [4.869, 4.063, 5.881], [6.015, 2.536, 12.041], [4.868, 2.918, 8.215], [9.285, 6.987, 6.527], [3.149, 9.836, 9.084], [7.001, 4.944, 12.374], [9.59, 3.572, 8.853], [6.321, 9.27, 5.594], [4.964, 1.341, 11.846], [9.541, 9.507, 8.435], [2.009, 0.767, 11.149], [3.066, 2.214, 6.293], [1.283, 3.941, 10.314], [0.346, 6.641, 6.135], [4.939, 4.535, 20.285], [8.374, 4.081, 20.232], [10.243, 0.302, 20.741], [3.216, 0.774, 22.975], [6.757, 0.568, 20.889], [8.466, 9.866, 22.496], [5.029, 10.085, 20.346], [6.714, 7.461, 24.509], [10.226, 1.713, 18.86], [9.934, 4.463, 16.087], [1.529, 5.703, 18.77], [8.619, 5.962, 16.396], [10.215, 6.022, 22.986], [3.212, 4.648, 24.46], [8.469, 3.357, 24.082], [6.466, 8.82, 19.788], [4.967, 8.609, 24.08], [7.172, 4.622, 16.357], [1.467, 7.138, 22.694], [4.964, 1.892, 22.689], [4.966, 7.14, 22.691], [3.214, 9.898, 24.443], [4.912, 5.831, 14.998], [8.33, 9.886, 20.329], [3.212, 3.378, 20.611], [8.871, 0.067, 18.539], [10.421, 1.618, 16.743], [4.042, 9.874, 15.504], [10.214, 7.46, 24.509], [3.216, 6.021, 22.986], [3.246, 0.642, 20.837], [1.444, 4.339, 20.369], [1.552, 0.386, 18.706], [8.804, 7.994, 19.884], [6.715, 6.024, 22.983], [5.138, 0.688, 16.513], [10.22, 2.207, 24.502], [4.567, 3.738, 18.412], [8.466, 8.612, 24.081], [8.631, 2.865, 18.504], [8.471, 4.616, 22.503], [1.47, 1.892, 22.684], [1.461, 9.863, 22.496], [6.756, 5.828, 20.849], [6.718, 9.904, 24.452], [5.016, 6.311, 18.915], [4.971, 9.864, 22.497], [10.22, 4.65, 24.46], [1.664, 9.844, 20.403], [3.216, 2.204, 24.509], [10.285, 5.695, 20.838], [1.35, 3.096, 18.544], [4.961, 4.614, 22.503], [4.965, 3.357, 24.084], [3.246, 7.974, 17.259], [6.716, 4.65, 24.454], [3.08, 7.09, 19.065], [6.953, 6.991, 19.207], [10.271, 6.804, 19.115], [6.562, 3.362, 20.369], [8.464, 7.14, 22.692], [10.218, 0.772, 22.976], [6.716, 2.21, 24.505], [1.466, 8.607, 24.08], [6.716, 0.775, 22.977], [3.218, 7.458, 24.512], [10.215, 9.902, 24.451], [8.467, 1.891, 22.689], [1.174, 8.19, 19.455], [8.515, 5.586, 18.752], [1.468, 3.356, 24.082], [1.466, 4.612, 22.501], [2.913, 4.326, 15.101], [10.218, 3.094, 20.505], [4.86, 0.427, 18.504], [3.752, 1.706, 12.882], [3.165, 5.883, 20.826], [8.146, 6.772, 12.578], [8.368, 7.042, 14.743], [8.756, 9.3, 16.522], [7.177, 7.403, 17.226], [3.255, 1.767, 16.635], [9.942, 7.368, 17.205], [5.083, 4.017, 16.375], [3.266, 2.01, 18.917], [9.046, 2.265, 14.088], [6.627, 9.886, 16.166], [3.511, 8.707, 20.2], [1.306, 3.321, 16.322], [2.018, 9.93, 16.476], [5.256, 7.932, 15.847], [8.406, 2.766, 16.164]]}, "structure_after_r2SCAN": {"cell_angstrom": [10.5, 10.5, 30.0], "elements": "O O Si O O O O O O Si Si O Si Si Si O O O Si O O O Si O O O Si Si O O Si O O O Si O Si O O Si O O O O O Si O Si O Si Si O O Si Si Si O O O O O Si O O O O Si Si O O O O Hf Hf O Hf O O Hf O Hf O O Hf Hf O Hf O Hf O O O O O O Hf O O O O O Hf O Hf O O Hf Hf O O Hf O O O O O O O O O Hf O O O O Hf O O Hf Hf Hf O O Hf O Hf Hf O O O O O Hf O O O O O O La O La O O O Eu Eu O O O Eu La La Eu", "tags": "10000100011111010100010000011110100100011101110110011100100100010010101011121212111122212122221111112211112121212221212212112212111122222222112211111111111111111111", "positions_angstrom": [[5.218, 4.454, 10.411], [2.27, 1.735, 8.678], [4.449, 5.534, 6.481], [8.019, 7.15, 5.488], [8.524, 3.012, 6.713], [10.134, 5.362, 10.772], [5.318, 6.712, 5.74], [0.569, 9.319, 8.928], [6.514, 10.289, 7.978], [3.022, 0.817, 9.782], [2.596, 7.492, 12.17], [5.844, 8.626, 10.045], [0.841, 9.651, 13.416], [2.434, 1.278, 12.669], [6.81, 8.898, 8.796], [10.314, 0.178, 12.653], [5.598, 1.404, 6.115], [8.344, 9.014, 9.429], [6.651, 0.181, 6.38], [6.735, 7.722, 7.686], [9.37, 0.597, 8.132], [2.255, -0.029, 13.627], [8.494, 4.187, 7.825], [1.124, 5.967, 8.604], [9.398, 8.479, 7.179], [2.342, 7.92, 7.457], [1.857, 1.486, 7.09], [10.253, 3.694, 10.34], [4.482, 1.302, 10.252], [2.952, 6.526, 13.414], [10.18, 1.84, 12.842], [7.057, 4.287, 8.526], [4.655, 4.508, 12.82], [2.818, 5.676, 6.387], [5.484, 4.293, 8.87], [6.472, 2.297, 15.72], [4.62, 2.615, 6.613], [8.17, 0.663, 5.943], [8.886, 5.684, 7.409], [5.46, 8.802, 11.639], [1.233, 8.354, 12.487], [6.41, 7.93, 12.57], [1.88, 10.378, 6.859], [3.865, 8.414, 11.789], [1.272, 2.314, 13.156], [1.206, 5.543, 10.146], [4.791, 5.529, 8.076], [3.951, 5.37, 13.993], [5.681, 10.371, 12.037], [1.972, 9.331, 8.092], [1.638, 6.504, 7.137], [9.829, 2.561, 11.383], [0.444, 9.276, 14.905], [5.899, 4.14, 11.86], [9.27, 1.555, 6.809], [6.573, 7.714, 6.066], [2.172, 6.53, 10.926], [0.367, 1.914, 6.532], [4.869, 4.063, 5.881], [6.214, 2.526, 11.867], [4.868, 2.918, 8.215], [9.285, 6.987, 6.527], [3.149, 9.836, 9.084], [7.256, 4.927, 12.087], [9.59, 3.572, 8.853], [6.321, 9.27, 5.594], [5.132, 1.35, 11.745], [9.541, 9.507, 8.435], [2.127, 0.812, 11.136], [3.066, 2.214, 6.293], [1.398, 3.912, 10.215], [0.346, 6.641, 6.135], [5.427, 4.571, 20.15], [8.87, 4.142, 20.118], [10.724, 0.314, 20.591], [3.714, 0.816, 22.802], [7.23, 0.581, 20.727], [8.964, 9.908, 22.324], [5.52, 10.097, 20.177], [7.212, 7.503, 24.337], [10.661, 1.707, 18.786], [10.288, 4.426, 15.948], [2.018, 5.704, 18.634], [9.072, 5.975, 16.235], [10.713, 6.064, 22.814], [3.71, 4.69, 24.287], [8.967, 3.399, 23.91], [6.946, 8.811, 19.682], [5.465, 8.651, 23.908], [7.556, 4.71, 16.247], [1.965, 7.18, 22.521], [5.462, 1.935, 22.517], [5.464, 7.182, 22.519], [3.712, 9.94, 24.27], [5.173, 6.006, 14.836], [8.788, 9.873, 20.216], [3.671, 3.443, 20.478], [9.243, 0.155, 18.467], [10.77, 1.511, 16.658], [4.459, 9.855, 15.33], [10.712, 7.502, 24.336], [3.714, 6.063, 22.814], [3.733, 0.646, 20.682], [1.893, 4.348, 20.229], [1.975, 0.359, 18.566], [9.296, 8.032, 19.631], [7.213, 6.066, 22.811], [5.52, 0.714, 16.31], [10.718, 2.25, 24.33], [5.07, 3.733, 18.32], [8.964, 8.654, 23.909], [9.104, 2.906, 18.451], [8.969, 4.658, 22.331], [1.968, 1.934, 22.512], [1.959, 9.906, 22.323], [7.25, 5.882, 20.69], [7.216, 9.946, 24.28], [5.505, 6.342, 18.708], [5.469, 9.907, 22.324], [10.718, 4.692, 24.288], [2.157, 9.836, 20.256], [3.714, 2.246, 24.337], [10.75, 5.72, 20.665], [1.758, 3.093, 18.423], [5.459, 4.656, 22.331], [5.463, 3.399, 23.912], [3.681, 7.974, 17.136], [7.214, 4.693, 24.282], [3.556, 7.098, 18.944], [7.446, 7.005, 19.048], [10.762, 6.805, 18.924], [7.059, 3.432, 20.263], [8.962, 7.183, 22.52], [10.716, 0.815, 22.804], [7.214, 2.253, 24.333], [1.964, 8.65, 23.908], [7.214, 0.817, 22.805], [3.716, 7.5, 24.34], [10.713, 9.944, 24.279], [8.965, 1.934, 22.517], [1.654, 8.173, 19.343], [8.996, 5.609, 18.588], [1.966, 3.399, 23.91], [1.964, 4.655, 22.329], [3.254, 4.379, 15.048], [10.704, 3.113, 20.412], [5.339, 0.39, 18.309], [3.95, 1.756, 12.802], [3.695, 5.941, 20.677], [8.378, 6.777, 12.43], [8.781, 6.968, 14.545], [9.178, 9.363, 16.522], [7.686, 7.471, 17.081], [3.628, 1.705, 16.469], [10.436, 7.341, 17.024], [5.434, 4.137, 16.252], [3.722, 2.006, 18.782], [9.22, 2.229, 14.007], [7.09, 10.005, 15.992], [3.993, 8.743, 20.013], [1.66, 3.246, 16.162], [2.436, 9.865, 16.361], [5.724, 7.974, 15.792], [8.702, 2.733, 16.135]]}, "run_times": ["melt and quench of 2 cells with the learned potential PET-MAD, 64 runs (164 atoms): 2,066 to 4,894 s each on 4 vCPUs (AMD EPYC, Intel Xeon).", "r²SCAN relaxation in VASP, 127 runs (164 atoms): 2,316 to 6,812 s each on 16 vCPUs (AMD EPYC, Intel Xeon).", "HSE06 single point in VASP, 4 runs (164 atoms): 1,960 to 2,099 s each on 16 vCPUs (AMD EPYC)."]}